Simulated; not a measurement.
{"formula": "K2GeSe3", "space_group": "C2/m", "property": "effective masses", "method": {"name": "r²SCAN+rVV10 without spin–orbit coupling or phonons, as the bare bands' conductivity masses, averaged over each edge's carriers at 300 K", "program": "The DFT code and BoltzTraP2 26.3.1", "known_error": "In our tests against HSE06 with spin–orbit coupling, r²SCAN's mean masses were 8% off for the electrons of 12 semiconductors and 13% off for the holes of nine, which were mostly too light."}, "notes": ["A carrier's mass is the harmonic mean over directions.", "The distance to the next band is the least at one k-point, among the states within 0.1 eV of the edge.", "Coordinates of k are in the reciprocal axes of the conventional cell.", "The remaining notes are on the crystal's structure and ground state.", "The gap in r²SCAN+rVV10 is typically 20 to 30% too narrow, by our tests."], "caution": "Some of these results are doubtful; see the notes after them.", "structure": {"cell": {"a": 13.524, "b": 6.93, "c": 9.638, "beta": 124.47}, "sites": [["K", "4i", 0.0885, 0, 0.3743], ["K", "4i", 0.3165, 0, 0.183], ["Ge", "4i", 0.3757, 0, 0.8098], ["Se", "4g", 0, 0.2422, 0], ["Se", "4i", 0.1928, 0, 0.7748], ["Se", "4i", 0.3837, 0, 0.5778]], "relaxed_in": "r²SCAN+rVV10", "starting_structure": "a guess, made by putting other elements into another crystal's structure, and relaxing or resizing it with learned potentials"}, "values": {"electron_mass_mₑ": 0.87, "electron_masses_by_direction_mₑ": {"along b": 0.59, "at 16° from the normal to the ab plane": 0.79, "at 16° from a": 2.2}, "electron_density_of_states_mass_mₑ": 0.96, "effective_density_of_conduction_states_at_300_K_per_cm3": 2.3e+19, "conduction_bottom_at": "zone-boundary point k = (1, 0, −0.5)", "distance_to_the_next_conduction_band_eV": 0.88, "hole_mass_mₑ": 1.4, "hole_masses_by_direction_mₑ": {"along b": 0.64, "at 5° from the normal to the ab plane": 2.9, "at 5° from a": 5.1}, "hole_density_of_states_mass_mₑ": 2.9, "effective_density_of_valence_states_at_300_K_per_cm3": 1.2e+20, "valence_top_at": "Γ", "distance_to_the_next_valence_band_eV": 0.0}, "ground_state": {"method": "r²SCAN+rVV10", "program": "dft", "energy_above_hull_meV_per_atom": 5, "magnetic_order": "none"}, "notes_on_the_results": {"notes": ["With spin–orbit coupling the valence top is at a point near k = (0.17, 0, −0.08), so the holes' masses may differ from these.", "The remaining notes are on the crystal's structure and ground state.", "The crystal lies 5 meV per atom above another structure of this formula, one from the Materials Project in space group P-1."]}, "run_times": {"this_property": ["r²SCAN+rVV10 single point with band energies, 6 runs (12 atoms, 30 k-points): from 15 s (bands at 46 k-points) to 50 s (bands at 270 k-points) on 16 vCPUs, summing to 2.6 min.", "r²SCAN+rVV10 single point with band energies (12 atoms, 30 k-points, bands at 1 k-point): 13 s on 4 vCPUs (AMD EPYC).", "BoltzTraP2, band interpolation and Boltzmann transport (12 atoms, 6 bands, 800 irreducible k-points): 22 s on 4 vCPUs (Intel Xeon).", "Together these used 44 vCPU-minutes."]}}